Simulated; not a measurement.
{"reaction": "Zn(vinyl)2 → Zn(vinyl) + vinyl", "what": "Loss of vinyl from divinylzinc as a radical, in the gas", "ligands": {"vinyl": "vinyl"}, "about": "Each species is calculated as one uncharged molecule in vacuum, in its lowest form found, whatever its form in a real solid, liquid or vapour. Molecules are chosen to fill series, and some have never been made.", "series": ["Loss of vinyl from M(vinyl)2 as a radical, in the gas", "Loss of X from ZnX2 as a radical, in the gas", "Loss of vinyl from Zn(vinyl)Z as a radical, in the gas"], "method": {"program": "The DFT code, in Gaussian basis sets, with all electrons and scalar relativity (X2C).", "structures": "Shapes, conformers and spins were searched with the learned potential OrbMol-v2. The lowest few of each spin were then relaxed in PBE0-D3(BJ), which also gave the harmonic vibrations. That used x2c-TZVPPall on C and H, and the energies' basis on other atoms.", "energies": "Single points on those structures, each with a search for lower electronic states, in x2c-TZVPPall (quadruple zeta from K on) with added diffuse functions, and with no counterpoise correction. Open shells are unrestricted, and so is a singlet where that lowers it. Each species has the spin that is lowest in ωB97M-V, which is the main method. ωB97M(2) is a double hybrid.", "CCSD(T)": "On restricted Hartree–Fock orbitals, in x2c-TZVPPall, plus MP2's change on going to x2c-QZVPPall with added diffuse functions. Hf to Hg instead have cc-pwCVTZ-PP and cc-pwCVQZ-PP, with core potentials. The valence is correlated, with any shells just under it, and the rest is frozen. It isn't extrapolated to a complete basis.", "thermal_terms": "An ideal gas at 1 bar, of rigid rotors with PBE0-D3(BJ)'s unscaled harmonic vibrations. The entropy of modes under about 100 cm⁻¹ is damped by Grimme's formula. Only one conformer counts, so entropies and free energies of floppy molecules are rough. All the methods share these terms, and the spin–orbit shift.", "charges_and_bond_orders": "Intrinsic charges and spin populations come from the DFT code's own form of intrinsic atomic orbitals, and bond orders are Wiberg–Mayer indices in similar orbitals.", "spin_orbit_coupling": "Only degenerate radicals' first-order lowering is counted, from their PBE0 orbitals, or for a free atom from the DFT code's built-in PBE atom."}, "check_against_measurements": "This reaction counts as unchecked, as the check had too few cases like it. On 36 measured main-group bond enthalpies (nearly all to H, halogens or alkyls, and none of them to Ga or In), ωB97M-V is off by a mean of 10 kJ/mol (3.1%), and passes the marks that were set beforehand.", "check_of_the_search": "Of 139 random reactions that were searched again, with 2.5 times the effort and other random starts, 0 of 263 species and 2 of 32 saddles came out over 4 kJ/mol lower. The largest fall in a barrier was 41 kJ/mol (13%). The reaction enthalpies moved by a mean of 0.1 kJ/mol (0.04%). That leaves out 1 whose repeat hadn't ended.", "products_less_reactants": {"enthalpy_at_298_K_kJ_per_mol": {"ωB97M-V": 343.1, "PBE0-D3(BJ)": 328.3, "r²SCAN-D4": 318.6, "ωB97M(2)": 349.9, "CCSD(T)": 354.8}, "agreement": "The 5 values agree on its sign. They span 36 kJ/mol, or 11% of ωB97M-V's.", "its_parts_kJ_per_mol": {"ωB97M-V electronic energy": 356.7, "spin–orbit shift": 0.0, "PBE0-D3(BJ) zero-point energy": -15.9, "heating to 298 K": 2.3}, "PBE0-D3(BJ)_entropy_at_298_K_J_per_mol_K": 169, "ωB97M-V_Gibbs_energy_at_1_bar_kJ_per_mol": {"298 K": 293, "500 K": 257, "700 K": 221}, "D3(BJ)_dispersion's_part_of_PBE0's_value_kJ_per_mol": 5.3}, "the_broken_bond_in_PBE0-D3(BJ)": {"ligand": "vinyl", "distances_Å": {"Zn–C": 1.91}, "bond_order": 0.53, "relaxed_force_constant_N_per_m": 245, "ligand's_intrinsic_charge_e": -0.6, "ligand's_Bader_charge_e": -0.43, "electronic_energy_to_part_the_unrelaxed_fragments_kJ_per_mol": 369, "their_relaxation_afterwards_kJ_per_mol": {"the rest": -3, "the ligand": -24}}, "ceilings_on_the_rate": {"method": "A rough ceiling, as no path was searched: the equilibrium constant, times the rate at which the two products would rejoin if every collision of hard spheres 5 Å across did so, and at most kT/h. A barrier to rejoining, a change of spin or the need to line up makes the real rate lower, perhaps by powers of ten. It's the forward rate alone, in the high-pressure limit, so a small molecule at a reactor's pressure can be far slower, and a surface far faster. The rates aren't checked against measurements, and an error of 10 kJ/mol changes one 8-fold at 300 °C. The methods share their entropies, whose error can be tenfold too, and isn't in the spread.", "200 °C": {"log10_of_the_rate_per_s": {"ωB97M-V": -18.9, "PBE0-D3(BJ)": -17.3, "r²SCAN-D4": -16.2, "ωB97M(2)": -19.7, "CCSD(T)": -20.2}, "spread_across_methods_in_powers_of_ten": 4.0, "in_ωB97M-V": {"set_by": "the products' parting", "ΔH_kJ_per_mol": 342, "log10_of_the_prefactor_of_exp(−ΔH/RT)_per_s": 18.8}}, "300 °C": {"log10_of_the_rate_per_s": {"ωB97M-V": -12.3, "PBE0-D3(BJ)": -11.0, "r²SCAN-D4": -10.1, "ωB97M(2)": -12.9, "CCSD(T)": -13.4}, "spread_across_methods_in_powers_of_ten": 3.3, "in_ωB97M-V": {"set_by": "the products' parting", "ΔH_kJ_per_mol": 342, "log10_of_the_prefactor_of_exp(−ΔH/RT)_per_s": 18.8}}, "400 °C": {"log10_of_the_rate_per_s": {"ωB97M-V": -7.7, "PBE0-D3(BJ)": -6.5, "r²SCAN-D4": -5.8, "ωB97M(2)": -8.2, "CCSD(T)": -8.6}, "spread_across_methods_in_powers_of_ten": 2.8, "in_ωB97M-V": {"set_by": "the products' parting", "ΔH_kJ_per_mol": 341, "log10_of_the_prefactor_of_exp(−ΔH/RT)_per_s": 18.8}}}, "species": [{"species": "Zn(vinyl)2", "name": "divinylzinc", "formula": "C4H6Zn", "spin": "singlet", "starts_relaxed": {"by the learned potential": 32, "by DFT, until clearly higher": 2}, "in_PBE0-D3(BJ)": {"bonds_to_the_centre": [{"ligand": "vinyl", "count": 2, "distances_Å": {"Zn–C": 1.91}, "bond_order": 0.53, "relaxed_force_constant_N_per_m": 245, "ligand's_intrinsic_charge_e": -0.6}], "angles_degrees": {"C–Zn–C": [179]}, "centre's_charge_e": {"intrinsic": 1.2, "Bader": 0.86}, "dipole_moment_D": 0.1, "highest_filled_level_eV": -7.41, "orbital_gap_eV": 6.66, "zero_point_energy_kJ_per_mol": 218.1, "entropy_at_298_K_J_per_mol_K": 352, "strongest_harmonic_infrared_bands_[cm⁻¹,km/mol]": [[609, 58], [994, 75], [3102, 47], [3118, 49], [3184, 39]], "atoms_Å": "Zn 0.000 0.000 0.000; C -2.267 -1.737 0.311; C -1.031 -1.439 0.717; H -2.835 -2.562 0.734; H -2.780 -1.174 -0.464; H -0.618 -2.074 1.501; C 1.721 1.324 -1.881; C 1.018 1.431 -0.752; H 1.765 0.405 -2.459; H 2.293 2.154 -2.291; H 1.048 2.402 -0.259"}}, {"species": "Zn(vinyl)", "name": "vinylzinc", "formula": "C2H3Zn", "spin": "doublet", "⟨S²⟩_in_ωB97M-V": 0.756, "starts_relaxed": {"by the learned potential": 24, "by DFT, until clearly higher": 3}, "in_PBE0-D3(BJ)": {"bonds_to_the_centre": [{"ligand": "vinyl", "count": 1, "distances_Å": {"Zn–C": 1.985}, "bond_order": 0.59, "relaxed_force_constant_N_per_m": 156, "ligand's_intrinsic_charge_e": -0.6}], "centre's_charge_e": {"intrinsic": 0.6, "Bader": 0.36}, "centre's_intrinsic_spin_population": 0.6, "dipole_moment_D": 0.22, "highest_filled_level_eV": -5.29, "orbital_gap_eV": 3.01, "zero_point_energy_kJ_per_mol": 106.0, "entropy_at_298_K_J_per_mol_K": 287, "strongest_harmonic_infrared_bands_[cm⁻¹,km/mol]": [[981, 30], [1030, 18], [1230, 41], [3099, 24], [3128, 16]], "atoms_Å": "Zn 0.000 0.000 0.000; C -1.538 0.901 -2.310; C -0.651 1.261 -1.389; H -1.894 1.594 -3.071; H -1.960 -0.099 -2.359; H -0.267 2.280 -1.395"}}, {"species": "vinyl", "name": "vinyl radical", "formula": "C2H3", "smiles": "[CH]=C", "spin": "doublet", "⟨S²⟩_in_ωB97M-V": 0.762}], "run_times": ["search over shapes, conformers and spins, with the learned potential OrbMol-v2, 3 runs (5 to 11 atoms): 14 to 58 s each on 4 vCPUs (AMD EPYC).", "PBE0-D3(BJ) relaxations and vibrations, in the DFT code, 3 runs (5 to 11 atoms): 19 to 212 s each on 4 vCPUs (AMD EPYC).", "single points in four functionals, with PBE0's charges and bond orders, in the DFT code, 3 runs (5 to 11 atoms): 16 to 82 s each on 4 vCPUs (AMD EPYC).", "CCSD(T) in a triple-zeta basis, and MP2 in a quadruple-zeta one, in the DFT code (11 atoms): 55 s on 16 vCPUs (AMD EPYC).", "CCSD(T) in a triple-zeta basis, and MP2 in a quadruple-zeta one, in the DFT code (6 atoms): 67 s on 8 vCPUs (AMD EPYC).", "CCSD(T) in a triple-zeta basis, and MP2 in a quadruple-zeta one, in the DFT code (5 atoms): 8 s on 4 vCPUs (AMD EPYC).", "PBE0-D3(BJ) single points of the two unrelaxed fragments, in the DFT code (6 atoms): 8 s on 4 vCPUs (AMD EPYC)."]}